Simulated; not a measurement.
{"formula": "NaCa2PuO6", "space_group": "P2_1/c", "property": "refractive index and optical absorption", "method": {"name": "r²SCAN by independent particles, moved to HSE06's gap, without excitons, local fields, phonons or spin–orbit coupling", "program": "dft", "known_error": "We have no test on magnets, and in our tests on 54 other crystals with direct gaps over 1.2 eV, it missed the refractive index measured below the gap by 3% on average."}, "notes": ["In a magnet one shift for all transitions is crude, and those within an ion's own shell, which colour many such crystals, are missing. With Pu, spin–orbit coupling could lower the edge by anything from almost nothing to about 1.2 eV, and no value from this spectrum is corrected for that. If p, d or f levels of Pu form a band edge, spin–orbit coupling mixes them, which can brighten a weak or forbidden transition, though not one that parity forbids. r²SCAN misplaces the f levels of Pu, so the transitions from or to them are unreliable.", "Spin–orbit coupling, which is left out, splits a partly filled f shell, and may change the gap and this spectrum markedly.", "The onsets share the error of HSE06's gap. We have no test on such magnets, and in our tests on four magnetic dioxides of actinides HSE06 missed the measured gap by 0.3 eV on average.", "The remaining notes are on the crystal's structure and ground state.", "A partly filled 5f shell has several states in r²SCAN, and a calculation can end in one that is up to 0.1 eV per atom above the lowest, with another gap and another ranking of the magnetic orders.", "r²SCAN puts the filled 5f levels of plutonium too high and the empty ones too low, so the real gap may be much wider than r²SCAN's, as it was by 1.5 to 2 eV in our tests of three dioxides.", "With spin–orbit coupling a gap in r²SCAN is usually too narrow, so it needn't be nearer the real one than the gap without.", "r²SCAN can choose the wrong magnetic order, or give one to a crystal that really has none."], "caution": "The crystal's structure or ground state is in some doubt; see the notes after the results.", "values": {"refractive_index_at_long_wavelengths": 2.06, "electronic_permittivity": 4.26, "refractive_index_at_589_nm": 2.15, "refractive_index_at_589_nm_by_polarisation": {"at 10° from c": 2.13, "along b": 2.14, "nearly perpendicular to the bc plane": 2.18}, "birefringence_at_long_wavelengths": 0.037, "birefringence_at_589_nm": 0.042, "abbe_number": 15, "onset_of_direct_absorption_at_1_per_μm_eV": 3.51, "onset_above_band_gap_eV": 0.2, "onset_of_direct_absorption_at_10_per_μm_eV": 3.69, "direct_absorption_at_589_nm_per_μm": 0, "efficiency_of_an_ideal_solar_cell_0.5_μm_thick_by_direct_absorption_percent": 1.2}, "structure": {"cell": {"a": 5.631, "b": 5.89, "c": 9.781, "beta": 123.09}, "sites": [["Na", "2a", 0, 0, 0], ["Ca", "4e", 0.213, 0.059, 0.7369], ["Pu", "2d", 0.5, 0, 0.5], ["O", "4e", 0.1654, 0.1793, 0.4512], ["O", "4e", 0.2393, 0.7285, 0.4102], ["O", "4e", 0.4127, 0.0749, 0.2783]], "relaxed_in": "r²SCAN", "starting_structure": "a calculated one from the Alexandria database"}, "ground_state": {"method": "r²SCAN", "program": "dft", "energy_above_hull_meV_per_atom": 0, "magnetic_order": "ferromagnetic", "kind_of_order_is_decided_in_this_method": false}, "notes_on_the_results": {"notes": ["Every transition is moved up by 1.19 eV, which makes the least direct gap 3.40 eV, as in HSE06. The band gap in HSE06 is 3.31 eV, and without a phonon or the flip of a spin nothing is absorbed between the two.", "The transition across r²SCAN's least direct gap, at Γ, is forbidden or nearly so: its Kane energy 2|p|²/m is under 0.01 eV. The first transition at that point whose mean Kane energy is 1 eV or more lies 3.01 eV higher.", "The polarisations' onsets lie close together: their spread, from where one reaches 1 per μm to where all do, is 0.06 eV.", "Up to 10 eV, the mean ε₂, smoothed by 0.1 eV, has peaks of 4.0 at 4.3 eV, 1.8 at 5.5 eV, 5.7 at 6.4 eV and 6.5 at 7.1 eV.", "The remaining notes are on the crystal's structure and ground state.", "The ground state's moments on plutonium are the spins alone, without the orbital moments that spin–orbit coupling brings. The real moments on plutonium, and their order, may be quite different, or they may vanish.", "The magnetic order is undecided, since the lowest states are too close to rank with confidence.", "The gap depends on the order: in r²SCAN and on the same k-points, another state, with opposed spins and no net moment, has a gap that is 0.07 eV wider."]}, "run_times": {"this_property": ["HSE06 single point with band energies, 2 runs (20 atoms, 30 k-points, bands at 9 k-points, spin-polarised): 5.8 to 6.7 min each on 16 vCPUs (Intel Xeon).", "PBEsol+U single point, 2 runs (20 atoms, 12 k-points, spin-polarised): 16 to 24 s each on 4 vCPUs (Intel Xeon).", "PBEsol+U search for the lowest filling of the orbitals (20 atoms, 12 k-points, spin-polarised, light settings): 1.7 min on 4 vCPUs (Intel Xeon).", "r²SCAN single point with independent-particle optics, 2 runs (20 atoms, 160 k-points, spin-polarised): 95 s (1 k-point for the optics, 73 empty bands) and 14 min (103 empty bands, k·p interpolation between the k-points) on 16 vCPUs (Intel Xeon).", "Together these used 7.6 vCPU-hours."]}}